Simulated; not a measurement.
{"formula": "Ga3AlN4", "space_group": "P-43m", "property": "surface energy and band edges", "of": {"face": "(3 3 1)", "terminations": ["half a plane of N, with GaAl (out of Ga3Al) at 0.25 Å and 4 N at 1.02 Å beneath it as cut", "2 Ga (out of Ga3Al), with half a plane of N at 0.26 Å and Ga3Al at 1.03 Å beneath it as cut"]}, "method": {"name": "r²SCAN on a slab", "program": "dft"}, "notes": ["The cut isn't flat, but goes round some atoms.", "The cut breaks 10.4 Ga–N (1.95 Å) and 3.5 Al–N (1.89 Å) bonds per nm², for the two new faces together.", "The slab's two sides differ, so its energy and stress are their means, and any pair of numbers is in the order of the terminations.", "The slab is bare and stoichiometric. A learned potential (PET-OMat) chose its cut.", "The remaining notes are on the crystal's structure and ground state.", "The gap in r²SCAN is typically 20 to 30% too narrow, by our tests."], "caution": "Some of these results are doubtful; see the notes after them.", "structure": {"cell": {"a": 4.466}, "sites": [["Ga", "3c", 0, 0.5, 0.5], ["Al", "1a", 0, 0, 0], ["N", "4e", 0.2447, 0.2447, 0.2447]], "relaxed_in": "r²SCAN", "starting_structure": "a calculated one from the Open Quantum Materials Database", "slab": {"atoms": 120, "thickness_A": 15.4, "surface_cell": {"a": 6.32, "b": 14.12, "gamma": 77.1}}}, "values": {"mean_surface_energy_J_per_m2": null, "ionisation_energy_eV": null, "electron_affinity_eV": null}, "ground_state": {"method": "r²SCAN", "program": "dft", "energy_above_hull_meV_per_atom": 12, "magnetic_order": "none"}, "notes_on_the_results": {"notes": ["As cut, the slab has an electric field inside, from a polar cut or from charge that passes between its sides, and it wasn't relaxed. Another termination of this face needn't have one. Such a field tilts a slab's levels, and makes its energy depend on its thickness. So its figures are unreliable, and none is given as a value.", "The remaining notes are on the crystal's structure and ground state.", "Another structure of this formula, one from the Materials Project in space group Pm, lies 8 meV per atom below the crystal."], "on_the_method": {"known_error": "None applies, since it gives no value."}}, "run_times": {"this_property": ["The learned potential PET-OMat, first guess at the structure, which DFT may not use (8 atoms): 11 s on 4 vCPUs (AMD EPYC).", "The learned potential PET-OMat, screening and relaxations of candidate slabs, 5 runs (at most 128 atoms): from 46 s (1 face) to 3.0 min (9 faces) on 16 vCPUs, summing to 8.5 min.", "r²SCAN single point, 17 runs: from 24 s (48 atoms, 20 k-points, cell with vacuum) to 6.0 min (120 atoms, 36 k-points, cell with vacuum) on 16 vCPUs (AMD EPYC), summing to 33 min.", "r²SCAN single point, 10 runs: from 6 s (8 atoms, 160 k-points) to 62 s (8 atoms, 2,106 k-points) on 4 vCPUs (AMD EPYC), summing to 4.4 min.", "r²SCAN relaxation in a fixed cell, 2 runs (12 k-points, cell with vacuum, 4 steps): 14 s (32 atoms) and 23 s (48 atoms) on 16 vCPUs (AMD EPYC).", "r²SCAN single point with band energies (48 atoms, 20 k-points, bands at 26 k-points, cell with vacuum): 48 s on 16 vCPUs (AMD EPYC).", "r²SCAN single point with band energies (8 atoms, 5×5×5 k-mesh, bands at 1 k-point): 6 s on 4 vCPUs (AMD EPYC).", "HSE06 single point (8 atoms, 5×5×5 k-mesh): 8 s on 16 vCPUs (AMD EPYC).", "HSE06 single point (32 atoms, 6 k-points, cell with vacuum): 2.6 min on 16 vCPUs (AMD EPYC).", "Together these used 13 vCPU-hours.", "These runs were for 8 cuts of its faces together."]}}